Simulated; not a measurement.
{"formula": "Y3Ir2Au", "space_group": "P4/mmm", "property": "Mössbauer parameters", "of": {"nucleus": "197Au"}, "method": {"name": "r²SCAN", "program": "dft", "known_error": "Those of linear gold(I) were 11 to 38% too small, and those of square-planar gold(III) up to 1.9 mm/s off, most of all where the measured one is near zero. These runs use the DFT code's usual PAW data, as the ground state did."}, "notes": ["The hyperfine field rests on the calculated magnetic order, leaves out its orbital and dipolar parts, which can be as large, and isn't given as a value. It has hardly been tested at this nucleus, and may be several times off.", "Spin–orbit coupling is left out, which can move the gradients at and beside Ir and Au. In our tests it moved some heavy elements' by next to nothing, and Bi's in Bi₂Se₃ by over half.", "The gradients are those of the magnetic state, whose order, uneven filling of the orbitals or slight distortion can give a site a gradient or an asymmetry that the structure's symmetry forbids.", "The line was fitted to shifts from −1.47 to +2.45 mm/s, so one outside that range may be further off."], "caution": "The crystal's structure or ground state is in some doubt; see the notes after the results.", "values": {"sites": {"Au": {"isomer_shift_mm_per_s": null, "quadrupole_splitting_mm_per_s": 0.37, "Vzz_1e21_V_per_m2": 3.44, "asymmetry": 0, "Vzz_axis": "along c", "contact_hyperfine_field_T": null}}}, "structure": {"cell": {"a": 3.418, "c": 10.776}, "sites": [["Y", "1a", 0, 0, 0], ["Y", "2g", 0, 0, 0.3188], ["Ir", "2h", 0.5, 0.5, 0.1625], ["Au", "1d", 0.5, 0.5, 0.5]], "relaxed_in": "r²SCAN", "starting_structure": "a calculated one from the Alexandria database"}, "ground_state": {"method": "r²SCAN", "program": "dft", "energy_above_hull_meV_per_atom": 4, "magnetic_order": "antiferromagnetic", "kind_of_order_is_decided_in_this_method": false}, "notes_on_the_results": {"notes": ["The parameters are for atoms at rest. Velocities are for the γ ray of 77.3 keV. The splitting has the sign of eQVzz, for the ground level's tabulated quadrupole moment Q of +547 mb (Stone, IAEA, INDC(NDS)-0833, 2021).", "At Au the isomer shift comes out as +6.17 mm/s.", "At Au, a coarser mesh of k-points changes the quadrupole splitting by 0.07 mm/s.", "At Au the calculation gives a contact hyperfine field of zero.", "By Löwdin's projections in the DFT code, Au's d orbitals hold 9.63 electrons, and dxy + dx²−y² − (dxz + dyz)/2 − dz² is 0.00, with z along the axis of Vzz. These counts move charge from anions to cations, so they compare only between sites with like neighbours, and to about 0.03 electron. A positive imbalance makes Vzz more positive, but uneven p orbitals, which aren't counted, often outweigh it.", "The isomer shift is against a source in Pt, from the density at the nucleus by a straight line that is fitted to the measured shifts of 12 sites. It misses those by nearly a fifth of their range, so the shift isn't given as a value.", "The remaining notes are on the crystal's structure and ground state.", "The magnetic order is undecided, since the lowest states are too close to rank with confidence. DFT often gives a metal weak moments that the real one lacks, so this one's may not be real."]}, "run_times": {"this_property": ["r²SCAN single point with electric field gradients (6 atoms, 3,240 k-points, spin-polarised): 2.4 min on 4 vCPUs (Intel Xeon).", "r²SCAN single point with electric field gradients on a coarser k-mesh as a check (6 atoms, 1,452 k-points, spin-polarised): 2.7 min on 4 vCPUs (Intel Xeon).", "r²SCAN single point (6 atoms, 726 k-points, spin-polarised): 99 s on 4 vCPUs (AMD EPYC).", "Together these used 27 vCPU-minutes."]}}